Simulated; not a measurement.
{"formula": "Ba2PtBi2", "space_group": "C2/m", "property": "relaxed structure and formation energy", "method": {"name": "r²SCAN+rVV10", "program": "dft"}, "notes": ["A learned potential took the relaxation's first steps, and DFT finished it. No distortion of lower symmetry was looked for, except any that an order of spins or orbitals brings, so the crystal may be unstable against one.", "The hull is built from a list of measured and predicted phases of these elements, in the same method. Most of those were relaxed by a learned potential and then loosely by DFT, which in a few left the potential's cell as it was.", "In our tests the cohesive energies of 22 transition metals missed by 0.4 eV per atom on average, and a compound carries its elements' errors in proportion.", "Without spin–orbit coupling, which lowers free atoms of Tl, Pb, Bi and Po, the cohesive energy is too high.", "The states at the Fermi level are averaged over about 0.1 eV.", "A label such as Ba1 counts that element's sites, in the structure's order.", "The formation energy is relative to bcc Ba, fcc Pt and rhombohedral Bi.", "Our list of phases has no other structure of this formula, so none was compared."], "caution": "Some of these results are doubtful; see the notes after them.", "values": {"formation_energy_eV_per_atom": -0.917, "energy_above_hull_meV_per_atom": 52, "cohesive_energy_eV_per_atom": 4.05, "band_gap_eV": 0.0, "states_at_fermi_level_per_eV_per_atom": 0.41, "unenhanced_sommerfeld_coefficient_mJ_per_K2_per_mol_of_atoms": 0.97, "density_g_per_cm3": 8.75, "volume_Å3_per_atom": 33.69, "magnetic_order": "none", "formation_energy_with_spin_orbit_eV_per_atom": -0.894, "band_gap_with_spin_orbit_eV": 0.0, "states_at_fermi_level_with_spin_orbit_per_eV_per_atom": 0.57, "dimensions_of_bonding": 3, "is_polar": false, "nearest_neighbours_Å": {"Pt–Bi": 2.76, "Ba–Bi": 3.46}, "neighbours": {"Ba1": "7 Bi at 3.46 to 3.79 Å, 4 Pt (2 at 3.54, 1 at 3.68 and 1 at 3.94 Å) and 4 Ba (1 at 3.85, 2 at 4.41 and 1 at 4.47 Å)", "Ba2": "6 Bi at 3.59 to 3.73 Å, 2 Pt at 3.69 Å and 4 Ba (1 at 3.83, 2 at 4.41 and 1 at 4.47 Å)", "Pt": "4 Bi (2 at 2.76, 1 at 2.81 and 1 at 2.87 Å) and 5 Ba (2 at 3.54, 1 at 3.68 and 2 at 3.69 Å)", "Bi1": "3 Pt (2 at 2.76 and 1 at 2.87 Å), 6 Ba at 3.56 to 3.79 Å and 2 Bi at 3.74 Å", "Bi2": "1 Pt at 2.81 Å and 7 Ba at 3.46 to 3.73 Å"}, "lowest_mixture_of_other_formulas": [{"formula": "Ba5Bi4", "space_group": "Cmce", "share_of_atoms": 0.54, "formation_energy_eV_per_atom": -1.187, "structure_is_by_analogy": true}, {"formula": "BaPt2Bi2", "space_group": "P2_1/m", "share_of_atoms": 0.4, "formation_energy_eV_per_atom": -0.691, "structure_is_by_analogy": true}, {"formula": "BaPt2", "space_group": "Fd-3m", "share_of_atoms": 0.06, "formation_energy_eV_per_atom": -0.863, "structure_is_from": "the Materials Project"}], "energy_above_that_mixture_meV_per_atom": 52}, "structure": {"cell": {"a": 12.574, "b": 4.8, "c": 12.743, "beta": 118.82}, "sites": [["Ba", "4i", -0.0064, 0, 0.3461], ["Ba", "4i", 0.1696, 0, 0.114], ["Pt", "4i", 0.2986, 0, 0.6522], ["Bi", "4i", 0.3192, 0, 0.4376], ["Bi", "4i", 0.4724, 0, 0.1415]], "relaxed_in": "r²SCAN+rVV10", "before_relaxation": {"source": "a calculated one from the Alexandria database", "space_group": "C2/m", "cell": {"a": 12.547, "b": 5.018, "c": 12.56, "beta": 118.44}, "sites": [["Ba", "4i", 0.0037, 0, 0.3379], ["Ba", "4i", 0.1884, 0, 0.1223], ["Pt", "4i", 0.276, 0, 0.6534], ["Bi", "4i", 0.3318, 0, 0.4488], ["Bi", "4i", 0.4918, 0, 0.1293]]}}, "notes_on_the_results": {"notes": ["The values with spin–orbit coupling rest on a further run, with no atom moved. All the others leave it out. In our tests on four compounds of Pb, formation energies lay 0.12 eV per atom below measured enthalpies on average without the coupling, and 0.03 below with it. The coupling's change in the states at the Fermi level is only rough, above all near a band's edge, since its tetrahedra aren't corrected for the bands' curvature.", "No moments survive from a start with parallel spins.", "Spin–orbit coupling's change in the states at the Fermi level is so large that it may come from a sharp peak in the density of states, and is then unreliable."], "on_the_method": {"known_error": "On compounds with a large volume per atom in our tests, it missed measured formation enthalpies by 0.06 eV per atom and volumes by 1.7% on average. Its competing phases and elements may have used any of our builds. Put on one zero, their energies agreed within 0.13 meV per atom in nine of ten, but about one magnetic run in fifty ended in another state."}}, "run_times": {"relaxation_and_ground_state": ["The learned potential PET-MAD, first guess at the structure, which DFT may not use (10 atoms): 14 s on 4 vCPUs (AMD EPYC).", "r²SCAN+rVV10 single point (10 atoms, 30 k-points, spin-polarised): 22 s on 4 vCPUs (AMD EPYC).", "r²SCAN+rVV10 single point, 3 runs (10 atoms): from 8 s (120 k-points, light settings) to 15 s (288 k-points) on 16 vCPUs (AMD EPYC), summing to 35 s.", "r²SCAN+rVV10 relaxation, 2 runs (10 atoms): 22 s (128 k-points, 7 steps) and 57 s (288 k-points, 12 steps) on 16 vCPUs (AMD EPYC).", "r²SCAN+rVV10 single point with band energies (10 atoms, 128 k-points, bands at 182 k-points): 24 s on 16 vCPUs (AMD EPYC).", "r²SCAN+rVV10 single point with density of states (10 atoms, 64 k-points, 512-point k-mesh for the density of states): 19 s on 16 vCPUs (AMD EPYC).", "r²SCAN+rVV10+SOC single point with density of states (10 atoms, 64 k-points, 512-point k-mesh for the density of states): 51 s on 16 vCPUs (AMD EPYC).", "Together these used 58 vCPU-minutes."]}}